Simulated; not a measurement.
{"series": "Guests put into the same voids of amorphous Ta₄₀W₃₅Si₂₅, in which only the guest changes", "guest": "Nb", "host": "amorphous Ta₄₀W₃₅Si₂₅", "what": "One extra Nb atom, put in turn into each cell's roomiest void and the roomiest that lies 4.5 Å or more from that, and the lowest way that was found out of the place in which it comes to rest. That can be the site of a host atom, which it has pushed away. These are single hops, often uphill or with neighbours moving too, and not a path across the film.", "method": "Plane-wave PAW DFT in our DFT code, in neutral cells at the host's own lattice, with a Gaussian smearing of 0.1 eV and no vibrational terms. r²SCAN relaxed the atoms to about 0.025 eV/Å, and ran climbing-image elastic bands to 0.06, at the one k-point (¼, ¼, ¼) and without the program's default test that a top has only one unstable direction. Its energies are single points with a search for lower electronic states, on a shifted 2×2×2 mesh, with a smooth cutoff centred on 510 eV, and are extrapolated to no smearing. PBEsol and RPBE have the same structures, scaled to the host's volume in that functional, with no relaxation or search of their own, so a very low barrier can come out negative. They start from r²SCAN's state, or for a foreign guest from V to Ni afresh, with a moment on it.", "search": "The learned potential PET-MAD-S 1.6 let the guest fall, up to six times, to any lower state that it found within 2 Å or behind a barrier under 0.3 eV. It then pulled it in up to 16 directions until it rested in a well 2 Å or more away, and relaxed up to six of those paths. r²SCAN ran up to four of the lowest. From r²SCAN's start, another learned potential then made bands to up to 32 points around the guest, and r²SCAN ran up to three of the lowest. Where r²SCAN met a lower start, both searches proposed again from there, for up to six rounds in all. r²SCAN's lowest band from the last start that moves the guest 1.8 Å or more is given, with any that ends in a well preferred. In 1 of the voids a like guest's result pointed to a much lower path or site, so its path, or its whole structure with this guest in its place, was tried too, with more rounds from any lower start. ", "definitions": "The solution energy is the cell's with the guest, less the host's and that of an atom of the guest's element. Where the host relaxed to a lower state once the guest was taken out, that state is the reference (host_settled_by_eV). The barrier is the path's top over its start, and the top over the element is the sum of those two. Any settling of the glass along the path counts in its top and end. Where the guest's resting place includes the chief moves of a still lower state, which the same cell reached once a guest was taken out in another run, that one is the reference (host_settled_in_another_run_by_eV). An element's reference is its crystal, relaxed in each functional: body-centred cubic Nb. A rate is (kT/h) exp(−barrier/kT), with that prefactor assumed, for a guest that is already at the start. It ignores the hop back, and so is no rate of diffusion. Neighbours lie within 0.45 Å of the sum of the two covalent radii. Charges and volumes are Bader's, and are null where the program warned of unstable basins at or beside the guest, and for Be, whose charges proved erratic. Moments are Hirshfeld's, and in a host that is otherwise no magnet a small one on the cell alone may be an artefact. atoms_near lists those within 3.6 Å of the guest, by their x, y and z from it in Å. band is at the one k-point, and gives each image's distance of the guest from its start in Å, and its energy in eV. Of the other bands, an unfinished one was usually stopped as too high, so its top is no saddle, and one to no well ends under 0.05 eV below its top. band's_warnings are the program's own codes. estimated_change_at_a_relaxed_volume_eV comes from the pressures and the bulk modulus, and isn't included in any value.", "lab_check": "This missed its check. It rests on three loose measurements of Cu's activation energy, with a mark of 25% on average. The last probably includes the energy of solution, and our mean top over the element is 58% under it. We found no value that we could use for amorphous Ta–N, Ta–Si–N, Ti–Si–N, W–N or a carbide. In 32 scored cases in metallic glasses the same barrier was on average 53% off, and too low in all. So these single hops' barriers and rates shouldn't be taken for those of long-range diffusion. No solution energy was checked.", "known_errors": "Sites differ, so in nitrides and carbides a case's mean solution energy has a standard error of about 0.24 eV (34% of its typical size), and its mean barrier one of 0.23 eV (18%). In other hosts those are 0.16 eV (26%) and 0.18 eV (16%). A missed path leaves a barrier too high, and a missed site leaves a solution energy too high and usually its barrier too low. A settling of the glass that no run exposed counts as binding, and leaves a solution energy too low. The later rounds of the search lowered the first round's top by over 0.1 eV in 161 of 791 voids. In 5% of hops the motion across the top is chiefly the host's, so the barrier of the guest's own step may differ. In 15 cases, a search twice as hard from another seed moved 90 solution energies by a mean of 0.24 eV (31% of their mean size): 22 down and 14 up by over 0.1 eV, and at worst by 2.0. It moved 88 barriers by a mean of 0.29 eV (22% of their mean size): 22 down and 24 up by over 0.1 eV, and at worst by 2.5. It moved those 15 cases' mean barriers by a mean of 0.16 eV (12% of their mean size). Going from the one k-point to the mesh moved 1309 barriers of voids and vacancies by a mean of 0.05 eV (5% of their mean size), and a 3×3×3 mesh then moved 16 voids' barriers by a mean of 0.02 eV (1% of their mean size). VASP's r²SCAN, on the same structures, differed from 23 barriers by a mean of 0.005 eV (0.5% of their mean size). The test of a top's order left 13 voids' barriers unchanged, 12 of them in metallic glasses. Three more, in trial cells of nitrides, gave no comparison, as the repeat found a lower start. No larger cell was tried.", "the_host": {"cells": "3 periodic cells with no surface, chosen from four or five for a low energy and no strong Bragg peak, though so small a cell can be partly ordered or demixed. Learned potentials quenched them from the melt (NEP89, under 1 GPa, at about 4 and 60 K/ps). The learned PET-MAD-S 1.6 annealed each briefly and kept whichever of 570 or more local disturbances, swaps of unlike atoms among them, lowered it, and r²SCAN relaxed it to about zero stress. Such a glass can still settle further, and a deposited film can be more porous, less pure or crystalline.", "atoms_in_a_cell": {"Si": 25, "Ta": 40, "W": 35}, "in_r²SCAN_without_spin": {"density_g_cm3": 14.7, "one_cell's_rough_bulk_modulus_GPa": 240, "states_at_the_Fermi_level_per_eV_and_atom": 0.52, "mean_Bader_charges_e": {"Si": -0.92, "Ta": 0.78, "W": -0.23}}}, "over_the_voids": {"solution_energy_eV": {"count": 6, "mean": {"r²SCAN": 1.11, "PBEsol": 1.06, "RPBE": 1.05}, "r²SCAN's_range": [0.23, 1.89], "r²SCAN's_standard_error": 0.25, "methods'_agreement_beyond_0.05_eV": {"on_each_member's_sign": {"agree": 6, "disagree": 0}, "on_each_pair's_order": {"agree": 13, "disagree": 1, "too_close_to_tell": 1}}}, "barrier_eV": {"count": 6, "mean": {"r²SCAN": 2.29, "PBEsol": 2.21, "RPBE": 2.17}, "r²SCAN's_range": [0.83], "r²SCAN's_standard_error": 0.85, "methods'_agreement_beyond_0.05_eV": {"on_each_member's_sign": {"agree": 6, "disagree": 0}, "on_each_pair's_order": {"agree": 14, "disagree": 0, "too_close_to_tell": 1}}}, "top_over_the_element_eV": {"count": 6, "mean": {"r²SCAN": 3.4, "PBEsol": 3.27, "RPBE": 3.22}, "r²SCAN's_range": [1.77], "r²SCAN's_standard_error": 0.88, "methods'_agreement_beyond_0.05_eV": {"on_each_member's_sign": {"agree": 6, "disagree": 0}, "on_each_pair's_order": {"agree": 14, "disagree": 0, "too_close_to_tell": 1}}}}, "voids": [{"cell": 1, "solution_energy_eV": {"r²SCAN": 0.71, "PBEsol": 0.76, "RPBE": 0.68}, "barrier_eV": {"r²SCAN": 1.06, "PBEsol": 1.0, "RPBE": 1.06}, "top_over_the_element_eV": {"r²SCAN": 1.77, "PBEsol": 1.77, "RPBE": 1.74}, "end_over_start_eV": {"r²SCAN": -0.23, "PBEsol": -0.24, "RPBE": -0.03}, "log10_of_the_hop's_rate_per_s": {"100 °C": {"r²SCAN": -1.4, "PBEsol": -0.7, "RPBE": -1.4, "spread": 0.7}, "400 °C": {"r²SCAN": 5.2, "PBEsol": 5.6, "RPBE": 5.2, "spread": 0.4}}, "in_r²SCAN": {"start's_distance_from_the_void_Å": 0.9, "at_the_start": {"neighbours": {"Si": {"count": 3, "shortest_Å": 2.44, "mean_Å": 2.67}, "Ta": {"count": 7, "shortest_Å": 2.61, "mean_Å": 3.18}, "W": {"count": 4, "shortest_Å": 2.72, "mean_Å": 2.92}}, "charge_e": 0.54, "volume_Å³": 14.7, "moment_μB": 0.0}, "host_atoms_displaced_over_1_Å_at_the_start": {"Si": 1, "Ta": 2}, "rise_in_the_cell's_pressure_on_insertion_GPa": 2.37, "estimated_change_at_a_relaxed_volume_eV": {"solution_energy": -0.12, "barrier": -0.05}, "at_the_top": {"neighbours": {"Si": {"count": 3, "shortest_Å": 2.47, "mean_Å": 2.65}, "Ta": {"count": 7, "shortest_Å": 2.58, "mean_Å": 3.15}, "W": {"count": 3, "shortest_Å": 2.53, "mean_Å": 2.72}}, "charge_e": 0.39, "volume_Å³": 15.0, "moment_μB": 0.0, "atoms_near": "Si 1.31 2.08 0.19; Si -1.18 -2.22 0.01; W -2.51 -0.08 -0.26; Ta 2.40 -0.52 0.78; W -0.89 0.50 -2.42; Ta 1.25 -1.50 -2.12; Ta -0.55 -1.47 2.49; Si -1.87 0.75 2.20; Ta -1.35 2.65 0.30; W 0.94 1.23 2.58; Ta 2.56 0.99 -1.92"}, "moving_most_across_the_top": "Si, 2.5 Å from the guest", "at_the_end": {"neighbours": {"Si": {"count": 4, "shortest_Å": 2.55, "mean_Å": 2.69}, "Ta": {"count": 6, "shortest_Å": 2.6, "mean_Å": 3.0}, "W": {"count": 5, "shortest_Å": 3.1, "mean_Å": 3.5}}, "charge_e": 0.55, "volume_Å³": 15.5, "moment_μB": 0.0}, "jump_Å": 3.02, "neighbours_left_behind": 7, "other_atoms_that_moved_over_1_Å": ["Si 1.8", "Si 1.5", "Ta 1.4", "Ta 1.1"], "band": [[0.0, 0.0], [0.1, 0.02], [0.6, 0.59], [0.8, 1.08], [0.8, 0.62], [0.8, 0.72], [1.0], [1.3, 0.73], [1.6, 0.58], [2.5, 0.17], [3.0, -0.19]], "other_bands'_tops_eV": ["1.78 (unfinished)", "1.82 (unfinished)", "1.94 (unfinished)", "2.13 (unfinished)"], "moved_with_spin": false, "rise_in_the_cell's_pressure_from_start_to_top_GPa": 0.48}}, {"cell": 1, "took_the_site_of_a_host_atom": "Ta", "doubts": ["Some of these results are doubtful; see the notes after them."], "barrier_eV": {"PBEsol": 6.12, "RPBE": 5.88}, "end_over_start_eV": {"PBEsol": 0.03, "RPBE": 0.03}, "log10_of_the_hop's_rate_per_s": {"100 °C": {"r²SCAN": -70.9, "PBEsol": -69.8, "RPBE": -66.5, "spread": 4.4}, "400 °C": {"r²SCAN": -33.3, "PBEsol": -32.7, "RPBE": -30.9, "spread": 2.4}}, "in_r²SCAN": {"start's_distance_from_the_void_Å": 2.1, "at_the_start": {"neighbours": {"Si": {"count": 3, "shortest_Å": 2.51, "mean_Å": 2.64}, "Ta": {"count": 6, "shortest_Å": 3.09, "mean_Å": 3.27}, "W": {"count": 4, "shortest_Å": 2.68, "mean_Å": 3.03}}, "charge_e": 0.86, "volume_Å³": 15.3, "moment_μB": 0.0, "atoms_near": "Si -1.70 1.25 1.37; W 0.68 -2.47 -0.79; Si 1.36 0.57 2.26; Si -0.26 0.94 -2.53; W 2.77 -0.35 0.25; Ta -2.98 0.05 -0.83; W -1.27 -1.38 -2.47; Ta 1.80 -0.75 -2.48; Ta -1.66 2.61 -0.97; Si -2.05 -2.49 -0.42; Ta 1.43 -2.00 2.19; Si 0.27 3.27 0.52; Ta 1.73 2.36 -1.65; Ta 2.54 2.24 0.80; Si -1.17 -2.38 2.31; W -0.78 -0.09 3.44"}, "host_atoms_displaced_over_1_Å_at_the_start": {"Ta": 1}, "rise_in_the_cell's_pressure_on_insertion_GPa": 3.4, "estimated_change_at_a_relaxed_volume_eV": {"solution_energy": -0.24, "barrier": -0.31}, "at_the_top": {"neighbours": {"Si": {"count": 4, "shortest_Å": 2.45, "mean_Å": 2.59}, "Ta": {"count": 3, "shortest_Å": 2.54, "mean_Å": 2.83}, "W": {"count": 5, "shortest_Å": 2.66, "mean_Å": 3.11}}, "charge_e": 0.51, "volume_Å³": 14.9, "moment_μB": 0.0, "atoms_near": "Si -0.66 -1.62 1.71; Ta -0.87 1.37 -1.95; Si -1.13 2.25 0.61; Si 1.74 1.45 1.36; Si -1.58 -1.40 -1.61; W 1.12 -1.53 -1.86; Ta 1.98 -1.14 1.43; W -0.30 0.90 2.81; W 3.01 0.44 -0.68; W -2.68 0.52 1.67; Ta -0.19 -3.22 -0.31"}, "moving_most_across_the_top": "Ta, 2.5 Å from the guest", "at_the_end": {"neighbours": {"Si": {"count": 4, "shortest_Å": 2.7, "mean_Å": 2.76}, "Ta": {"count": 5, "shortest_Å": 2.87, "mean_Å": 3.14}, "W": {"count": 3, "shortest_Å": 2.76, "mean_Å": 2.97}}, "charge_e": 0.87, "volume_Å³": 15.5, "moment_μB": 0.0}, "jump_Å": 3.07, "neighbours_left_behind": 9, "other_atoms_that_moved_over_1_Å": ["Ta 3.1"], "band": [[0.0, 0.0], [1.0, 1.83], [1.4, 5.89], [1.6, 4.3], [2.0, 2.95], [1.9, 2.52], [2.7, 1.65], [3.2, -0.62], [3.1, -1.08], [3.1, 0.14], [3.1, 0.02]], "band's_warnings": ["neb_end_point"], "other_bands'_tops_eV": ["6.07", "3.72 (to no well)"], "proposed_paths_that_gave_no_band": 1, "moved_with_spin": false, "rise_in_the_cell's_pressure_from_start_to_top_GPa": 1.75}, "notes_on_the_results": {"doubts": ["Between its ends the band dips 1.1 eV below both, so the barrier isn't that of leaving the lowest state on the way."]}}, {"cell": 2, "solution_energy_eV": {"r²SCAN": 1.53, "PBEsol": 1.45, "RPBE": 1.48}, "barrier_eV": {"r²SCAN": 1.44, "PBEsol": 1.44, "RPBE": 1.35}, "top_over_the_element_eV": {"r²SCAN": 2.97, "PBEsol": 2.89, "RPBE": 2.82}, "end_over_start_eV": {"r²SCAN": 1.34, "PBEsol": 1.33}, "log10_of_the_hop's_rate_per_s": {"100 °C": {"r²SCAN": -6.5, "PBEsol": -6.5, "RPBE": -5.3, "spread": 1.2}, "400 °C": {"r²SCAN": 2.4, "PBEsol": 2.4, "RPBE": 3.1, "spread": 0.7}}, "in_r²SCAN": {"start's_distance_from_the_void_Å": 0.8, "at_the_start": {"neighbours": {"Si": {"count": 4, "shortest_Å": 2.68, "mean_Å": 2.76}, "Ta": {"count": 4, "shortest_Å": 2.5, "mean_Å": 2.67}, "W": {"count": 4, "shortest_Å": 2.77, "mean_Å": 2.89}}, "charge_e": null, "moment_μB": 0.0, "atoms_near": "Ta 1.42 1.29 -1.60; Ta 0.12 -0.35 2.56; Ta -0.50 -2.55 -0.38; Si -1.29 1.96 -1.30; W 0.68 2.43 1.13; Si -2.40 -0.82 1.11; Si 0.00 -0.99 -2.60; Si 1.72 -1.93 1.13; W 2.59 0.56 0.97; Ta -2.38 -0.49 -1.69; W -1.84 1.69 1.61; W 2.31 -1.45 -1.26"}, "host_atoms_displaced_over_1_Å_at_the_start": {}, "rise_in_the_cell's_pressure_on_insertion_GPa": 2.64, "estimated_change_at_a_relaxed_volume_eV": {"solution_energy": -0.15, "barrier": -0.03}, "at_the_top": {"neighbours": {"Si": {"count": 2, "shortest_Å": 2.69, "mean_Å": 2.72}, "Ta": {"count": 5, "shortest_Å": 2.53, "mean_Å": 2.88}, "W": {"count": 5, "shortest_Å": 2.58, "mean_Å": 2.99}}, "charge_e": 0.4, "volume_Å³": 15.2, "moment_μB": 0.0, "atoms_near": "Ta 2.15 0.03 -1.33; W -1.05 0.63 2.28; W 1.68 1.50 1.45; Si -0.04 1.32 -2.34; Si -1.69 -1.76 1.26; Ta -1.64 -1.69 -1.60; Ta -2.82 0.86 -0.09; W -0.69 2.82 0.62; Ta 0.85 -1.38 2.55; Ta 0.44 -3.00 -0.04; W 1.37 2.71 -0.96; Si 0.81 -2.14 -2.42; W 3.28 -0.61 1.11"}, "moving_most_across_the_top": "Si, 2.7 Å from the guest", "at_the_end": {"neighbours": {"Si": {"count": 2, "shortest_Å": 2.7, "mean_Å": 2.84}, "Ta": {"count": 7, "shortest_Å": 2.57, "mean_Å": 3.17}, "W": {"count": 5, "shortest_Å": 2.76, "mean_Å": 2.96}}, "charge_e": 0.45, "volume_Å³": 15.5, "moment_μB": 0.0}, "jump_Å": 2.04, "neighbours_left_behind": 4, "other_atoms_that_moved_over_1_Å": ["Si 2.1", "Ta 1.3"], "band": [[0.0, 0.0], [0.2, 0.17], [0.7, 0.45], [1.1, 0.25], [1.1, 0.36], [1.1, 0.52], [1.2, 1.18], [1.4, 1.53], [1.7, 1.4], [2.0, 1.28], [2.0, 1.23]], "other_bands'_tops_eV": ["2.99", "1.93 (unfinished)", "3.29 (unfinished)", "4.32 (unfinished)", "4.33 (unfinished)"], "moved_with_spin": false, "rise_in_the_cell's_pressure_from_start_to_top_GPa": 0.26}}, {"cell": 2, "took_the_site_of_a_host_atom": "Si", "solution_energy_eV": {"r²SCAN": 1.89, "PBEsol": 1.84, "RPBE": 1.77}, "barrier_eV": {"r²SCAN": 0.83, "PBEsol": 0.7, "RPBE": 0.71}, "top_over_the_element_eV": {"r²SCAN": 2.71, "PBEsol": 2.54, "RPBE": 2.48}, "end_over_start_eV": {"r²SCAN": -0.07, "PBEsol": -0.03, "RPBE": -0.04}, "log10_of_the_hop's_rate_per_s": {"100 °C": {"r²SCAN": 1.7, "PBEsol": 3.4, "RPBE": 3.2, "spread": 1.7}, "400 °C": {"r²SCAN": 7.0, "PBEsol": 7.9, "RPBE": 7.8, "spread": 0.9}}, "in_r²SCAN": {"start's_distance_from_the_void_Å": 1.1, "at_the_start": {"neighbours": {"Si": {"count": 3, "shortest_Å": 2.52, "mean_Å": 2.9}, "Ta": {"count": 8, "shortest_Å": 2.65, "mean_Å": 3.02}, "W": {"count": 2, "shortest_Å": 2.55, "mean_Å": 2.95}}, "charge_e": 0.32, "volume_Å³": 16.2, "moment_μB": 0.0, "atoms_near": "Si 0.88 -0.66 -2.26; W 1.11 2.15 0.80; Ta -1.23 -2.24 0.68; Ta 0.91 -0.53 2.50; Ta -2.04 1.77 -0.97; Ta -1.68 -1.00 -2.15; Si -2.99 -0.25 0.33; Ta 2.30 -2.15 0.36; Si 2.94 0.24 1.15; Ta 2.80 0.77 -1.41; Ta 0.38 1.78 -2.76; Ta -2.02 0.81 2.55; W 0.40 -2.97 -1.52"}, "host_atoms_displaced_over_1_Å_at_the_start": {"Si": 1}, "rise_in_the_cell's_pressure_on_insertion_GPa": 2.76, "estimated_change_at_a_relaxed_volume_eV": {"solution_energy": -0.16, "barrier": -0.05}, "at_the_top": {"neighbours": {"Si": {"count": 3, "shortest_Å": 2.58, "mean_Å": 2.59}, "Ta": {"count": 7, "shortest_Å": 2.67, "mean_Å": 3.17}, "W": {"count": 2, "shortest_Å": 2.5, "mean_Å": 2.89}}, "charge_e": 0.5, "volume_Å³": 15.5, "moment_μB": 0.0, "atoms_near": "W 2.06 0.99 1.02; Si 0.69 -2.17 -1.21; Si -1.81 1.46 1.15; Si -0.31 2.10 -1.51; Ta -2.28 0.13 -1.38; Ta 0.95 -1.84 1.74; Ta 0.25 0.02 -3.04; Ta -2.23 -0.89 2.19; W 2.13 2.04 -1.42; Ta 2.88 -0.82 -1.39; Ta 0.00 1.91 3.00"}, "moving_most_across_the_top": "the guest", "at_the_end": {"neighbours": {"Si": {"count": 4, "shortest_Å": 2.59, "mean_Å": 2.7}, "Ta": {"count": 8, "shortest_Å": 2.79, "mean_Å": 3.23}, "W": {"count": 2, "shortest_Å": 2.84, "mean_Å": 2.97}}, "charge_e": 0.72, "volume_Å³": 15.6, "moment_μB": 0.0}, "jump_Å": 2.03, "neighbours_left_behind": 5, "other_atoms_that_moved_over_1_Å": ["W 2.4", "Si 1.8", "Si 1.3"], "band": [[0.0, 0.0], [0.3, 0.17], [0.6, 0.6], [1.0, 0.72], [1.2, 0.72], [1.6, 0.81], [2.0, 0.71], [2.1, 0.5], [2.2, 0.11], [2.1, -0.14], [2.0, -0.24]], "other_bands'_tops_eV": ["1.05", "1.05 (unfinished)", "1.53 (unfinished)", "1.60 (unfinished)", "2.54 (unfinished)"], "moved_with_spin": false, "rise_in_the_cell's_pressure_from_start_to_top_GPa": 0.44}}, {"cell": 3, "doubts": ["Some of these results are doubtful; see the notes after them."], "solution_energy_eV": {"r²SCAN": 0.88, "PBEsol": 0.7, "RPBE": 0.85}, "barrier_eV": {"r²SCAN": 1.12, "PBEsol": 1.06, "RPBE": 1.09}, "top_over_the_element_eV": {"r²SCAN": 2.01, "PBEsol": 1.76, "RPBE": 1.94}, "end_over_start_eV": {"r²SCAN": 0.47, "PBEsol": 0.54, "RPBE": 0.51}, "log10_of_the_hop's_rate_per_s": {"100 °C": {"r²SCAN": -2.3, "PBEsol": -1.4, "RPBE": -1.8, "spread": 0.9}, "400 °C": {"r²SCAN": 4.7, "PBEsol": 5.2, "RPBE": 5.0, "spread": 0.5}}, "host_settled_by_eV": {"r²SCAN": 0.33}, "in_r²SCAN": {"start's_distance_from_the_void_Å": 1.3, "at_the_start": {"neighbours": {"Si": {"count": 4, "shortest_Å": 2.62, "mean_Å": 2.93}, "Ta": {"count": 6, "shortest_Å": 2.56, "mean_Å": 2.96}, "W": {"count": 2, "shortest_Å": 2.7, "mean_Å": 2.94}}, "charge_e": 0.32, "volume_Å³": 16.4, "moment_μB": 0.0, "atoms_near": "Ta 0.92 1.47 -1.88; Si 0.88 2.33 0.80; Ta 0.02 -1.62 2.15; W 2.46 -1.01 0.49; Ta 0.12 -2.73 -0.63; Ta -2.68 0.52 0.69; Si -1.29 2.52 -0.61; Si -2.37 -1.50 -1.12; W -1.90 0.88 -2.39; Si 1.59 0.41 2.73; Ta -0.71 1.64 2.83; Ta 3.20 1.58 -0.07"}, "host_atoms_displaced_over_1_Å_at_the_start": {"Ta": 1}, "rise_in_the_cell's_pressure_on_insertion_GPa": 2.1, "estimated_change_at_a_relaxed_volume_eV": {"solution_energy": -0.12, "barrier": 0.01}, "at_the_top": {"neighbours": {"Si": {"count": 2, "shortest_Å": 2.55, "mean_Å": 2.62}, "Ta": {"count": 6, "shortest_Å": 2.58, "mean_Å": 3.04}, "W": {"count": 5, "shortest_Å": 2.88, "mean_Å": 3.21}}, "charge_e": 0.51, "volume_Å³": 16.1, "moment_μB": 0.0, "atoms_near": "Si 1.03 -0.83 -2.18; Ta -1.43 -2.15 0.20; Ta 0.36 2.57 -0.31; Si -2.59 0.45 -0.58; Ta -0.10 0.50 2.81; W 2.33 0.99 1.37; W -1.58 -1.13 -2.40; Ta 2.75 -1.54 -0.46; W 1.93 -1.44 2.15; W 2.74 1.02 -1.44; Ta -0.12 1.36 -2.97"}, "moving_most_across_the_top": "the guest", "at_the_end": {"neighbours": {"Si": {"count": 2, "shortest_Å": 2.52, "mean_Å": 2.63}, "Ta": {"count": 5, "shortest_Å": 2.59, "mean_Å": 2.93}, "W": {"count": 7, "shortest_Å": 2.84, "mean_Å": 3.22}}, "charge_e": 0.68, "volume_Å³": 15.2, "moment_μB": 0.0}, "jump_Å": 2.44, "neighbours_left_behind": 7, "other_atoms_that_moved_over_1_Å": ["Ta 2.2", "Ta 1.9", "Si 1.7", "Ta 1.4"], "band": [[0.0, 0.0], [0.3, 0.42], [1.0, 0.83], [1.2, 0.73], [1.4, 0.63], [1.5, 0.54], [1.6, 0.57], [1.9, 0.77], [2.1], [2.4, 0.54], [2.4, 0.3]], "other_bands'_tops_eV": ["1.33", "1.32 (unfinished)", "1.76 (unfinished)", "1.78 (unfinished)", "1.81 (unfinished)", "3.01 (unfinished)"], "moved_with_spin": false, "rise_in_the_cell's_pressure_from_start_to_top_GPa": -0.15}, "notes_on_the_results": {"doubts": ["The host settled by 0.3 eV around this guest, so its cell is no longer quite the one that other guests met."]}}, {"cell": 3, "took_the_site_of_a_host_atom": "Si", "solution_energy_eV": {"r²SCAN": 0.23, "PBEsol": 0.12, "RPBE": 0.21}, "barrier_eV": {"r²SCAN": 3.08, "PBEsol": 2.96, "RPBE": 2.91}, "top_over_the_element_eV": {"r²SCAN": 3.31, "PBEsol": 3.08, "RPBE": 3.12}, "end_over_start_eV": {"r²SCAN": 1.5, "PBEsol": 1.31, "RPBE": 1.31}, "log10_of_the_hop's_rate_per_s": {"100 °C": {"r²SCAN": -28.8, "PBEsol": -27.1, "RPBE": -26.4, "spread": 2.4}, "400 °C": {"r²SCAN": -9.9, "PBEsol": -9.0, "RPBE": -8.6, "spread": 1.3}}, "host_settled_in_another_run_by_eV": {"r²SCAN": 0.33}, "in_r²SCAN": {"start's_distance_from_the_void_Å": 1.4, "at_the_start": {"neighbours": {"Si": {"count": 2, "shortest_Å": 2.85, "mean_Å": 2.89}, "Ta": {"count": 7, "shortest_Å": 2.71, "mean_Å": 3.05}, "W": {"count": 4, "shortest_Å": 2.71, "mean_Å": 2.85}}, "charge_e": 0.6, "volume_Å³": 15.4, "moment_μB": 0.0, "atoms_near": "W 0.69 -2.61 -0.16; Ta -1.13 2.44 -0.32; W -2.70 0.11 -0.22; Si -1.24 0.56 -2.50; Ta 0.84 -1.21 -2.47; Ta 2.90 -0.26 0.03; Si -0.02 2.12 2.02; Ta 1.14 -1.49 2.27; W -1.66 -2.03 -1.46; W 1.83 2.35 0.36; Ta 1.37 1.49 -2.47; Ta -1.88 -2.17 1.39; Ta -2.00 0.44 2.84"}, "host_atoms_displaced_over_1_Å_at_the_start": {"Si": 2, "Ta": 1}, "rise_in_the_cell's_pressure_on_insertion_GPa": 2.03, "estimated_change_at_a_relaxed_volume_eV": {"solution_energy": -0.11, "barrier": -0.03}, "at_the_top": {"neighbours": {"Si": {"count": 1, "shortest_Å": 2.44, "mean_Å": 2.44}, "Ta": {"count": 6, "shortest_Å": 2.56, "mean_Å": 2.95}, "W": {"count": 6, "shortest_Å": 2.67, "mean_Å": 3.18}}, "charge_e": 0.27, "volume_Å³": 15.5, "moment_μB": 0.0, "atoms_near": "Si -1.02 0.67 -2.12; Ta 1.30 -1.81 -1.27; Ta -0.92 1.86 1.52; W -2.33 -0.48 1.21; Ta 0.50 -0.61 2.62; Ta 2.02 0.96 -1.63; W -1.32 -2.61 -0.22; W 2.06 1.77 1.68; W -2.95 1.49 -0.46; W 1.04 -2.97 1.17; Ta 3.17 -0.80 1.21; Ta -3.17 -1.06 -1.33"}, "moving_most_across_the_top": "Si, 2.4 Å from the guest", "at_the_end": {"neighbours": {"Si": {"count": 1, "shortest_Å": 2.55, "mean_Å": 2.55}, "Ta": {"count": 7, "shortest_Å": 2.76, "mean_Å": 2.93}, "W": {"count": 5, "shortest_Å": 2.79, "mean_Å": 2.94}}, "charge_e": 0.58, "volume_Å³": 14.6, "moment_μB": 0.0}, "jump_Å": 2.91, "neighbours_left_behind": 6, "other_atoms_that_moved_over_1_Å": ["Ta 2.9", "Si 2.6", "Si 2.6"], "band": [[0.0, 0.0], [0.1, 0.66], [0.3, 1.36], [0.9, 2.15], [1.1, 2.24], [1.4, 3.06], [1.7, 2.8], [2.1, 2.82], [2.6, 1.91], [2.8, 1.57], [2.9, 1.51]], "other_bands'_tops_eV": ["3.50", "3.50", "3.56", "4.49 (unfinished)"], "proposed_paths_that_gave_no_band": 1, "moved_with_spin": false, "rise_in_the_cell's_pressure_from_start_to_top_GPa": 0.32}}], "run_times": ["a search for paths on the learned potential PET-MAD-S 1.6 (101 atoms): 2,759 s on 16 vCPUs (Intel Xeon).", "r²SCAN relaxations and elastic bands in our DFT code, for a guest in a void, 19 runs (101 atoms): 41 to 157 s each on one H100.", "searches for saddles and their ends with a learned potential, and not DFT, 9 runs (101 atoms): 32 to 88 s each on one shared H100.", "searches for lower electronic states, and single points in r²SCAN, PBEsol and RPBE, in our DFT code, 8 runs (100 to 101 atoms): 45 to 142 s each on one H100.", "a search for paths on the learned potential PET-MAD-S 1.6, 3 runs (101 atoms): 1,407 to 2,375 s each on 4 vCPUs (AMD EPYC, Intel Xeon).", "r²SCAN relaxation of an element's crystal in our DFT code (1 atoms): 9 s on 8 vCPUs (AMD EPYC).", "PBEsol relaxation of an element's crystal in our DFT code (1 atoms): 7 s on 8 vCPUs (AMD EPYC).", "RPBE relaxation of an element's crystal in our DFT code (1 atoms): 6 s on 8 vCPUs (AMD EPYC).", "searches for lower electronic states, and single points in r²SCAN, PBEsol and RPBE, in our DFT code, 2 runs (100 atoms): 38 to 43 s each on one H200."]}